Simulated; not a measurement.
{"formula": "TiSnO4", "space_group": "I4_1md", "property": "point defect", "of": {"defect": "N on O's site", "site": ["O", "8b", 0, 0.1965, 0.2363]}, "method": {"name": "HSE06 supercell at one k-point, with the atoms held where r²SCAN left them after a search in PBEsol, and corrected for its size, with a higher spin's energy counted from its closed shell's by a second code", "program": "VASP 6.6.1, with our DFT code for the band gap and the permittivities, our DFT code for the energy of a higher spin against its closed shell, and pydefect 0.10.1 for the correction", "known_error": "Only two deep acceptors' levels were checked, which were 0.06 and 0.13 eV deeper than measured. None of those checks against measurement had a state whose energy was counted from its closed shell's by a second code, as one is here."}, "notes": ["Charges from +1 to −1 were calculated, in a supercell of 96 atoms whose images lie 11.2 Å apart. There, at one mean-value k-point, away from Γ, VASP relaxed nine defect structures with PBEsol, and then, with r²SCAN, the best at each charge that the defect held. A relaxation stops, often at its first step in the second functional, once it is predicted to gain under 4 meV more in the first or 8 meV in the second, and that gain is counted. One that runs out of steps may have up to 50 meV left. The size correction (after Kumagai and Oba) uses a static permittivity of 26 to 137 by axis. Of two sites it is on the one that is lowest at a charge of −1, by 0.00 eV in PBEsol. Its other charges were started only there, and on another site its levels may differ.", "VASP then ran HSE06 on four of the defect's structures and on the perfect cell, with the atoms held. Those are the states that were stable in r²SCAN or might become so, and the hybrid hasn't tested any other charge. The valence-band top is the perfect cell's highest level, moved by r²SCAN's step from its k-point to the true top, and the gap of 3.4 eV is HSE06's by our DFT code. These values leave out spin–orbit coupling, which hardly changes the ground state's gap.", "In such a compound of Ti, HSE06's gap may be too wide as well as too narrow, and the levels' depths err with it.", "The remaining notes are on the crystal's structure and ground state.", "The gap in r²SCAN is typically 20 to 30% too narrow, by our tests."], "values": {"host_band_gap_eV": 3.44, "stable_charges": null, "transition_levels": [{"charges": "+1/0", "above_valence_band_eV": null, "below_conduction_band_eV": null}, {"charges": "0/-1", "above_valence_band_eV": 1.6, "below_conduction_band_eV": 1.84}]}, "structure": {"cell": {"a": 6.618, "c": 6.177}, "sites": [["Ti", "4a", 0, 0, 0], ["Sn", "4a", 0, 0, 0.4978], ["O", "8b", 0, 0.1932, 0.7589], ["O", "8b", 0, 0.1965, 0.2363]], "relaxed_in": "r²SCAN", "starting_structure": "a calculated one from the Alexandria database"}, "ground_state": {"method": "r²SCAN", "program": "our DFT code", "energy_above_hull_meV_per_atom": 49, "magnetic_order": "none"}, "notes_on_the_results": {"notes": ["The level (0/−1) lies 1.60 eV above the valence-band top and 1.84 eV below the conduction-band bottom.", "At a charge of −1, it has 2 Ti at 1.89 Å and 1 Sn at 2.07 Å, where O had 2 Ti at 1.95 to 2.01 Å and 1 Sn at 2.07 Å. At a charge of 0, with one unpaired electron and 74% of the atoms' spin on one N, it has 2 Ti at 2.05 Å and 1 Sn at 2.12 Å, where O had 2 Ti at 1.95 to 2.01 Å and 1 Sn at 2.07 Å. At a charge of +1, with two unpaired electrons and 70% of the atoms' spin on one N, it has 2 Ti at 2.10 Å and 1 Sn at 2.33 Å, where O had 2 Ti at 1.95 to 2.01 Å and 1 Sn at 2.07 Å.", "Where a closed shell's last filled and first empty orbitals lay close in energy and were at least partly localised, our DFT code relaxed it in r²SCAN both without spin and as a triplet. For the charge of +1, where they lay 0.32 eV apart, the triplet was then relaxed in VASP too, and there it lies 0.53 eV lower than the closed shell, and so takes its place. Our DFT code then ran HSE06 on both spins, each held at its own structure in r²SCAN. The higher spin's energy is VASP's for the closed shell plus our DFT code's difference, and its atoms' spins are our DFT code's, by Hirshfeld's partition. In HSE06 the triplet at +1 is 0.97 eV lower than the closed shell, and takes its place. No state with opposed spins and no net moment was sought.", "Each charge's spin was chosen at a k-point that splits degenerate levels, and in PBEsol unless another came close there or a triplet was run as above, so a higher one may be the true one. Only the nearest neighbours are listed, so longer bonds may be left out.", "With two or more holes, this defect may have a lower structure than the search found, since the atoms around it can then bond or move in more ways than were tried. So the values that this is likeliest to change aren't given, and the others are for the structures that were found.", "The remaining notes are on the crystal's structure and ground state.", "Another structure of this formula, one from the Materials Project in space group Cmmm, lies 24 meV per atom below the crystal."]}, "run_times": {"this_property": ["Our DFT code, r²SCAN single point (12 atoms, 4×4×4 k-mesh): 8 s on 4 vCPUs (AMD EPYC).", "Our DFT code, HSE06 single point (12 atoms, 4×4×4 k-mesh): 14 s on 16 vCPUs (AMD EPYC).", "Our DFT code, r²SCAN single point with band energies (12 atoms, 5×5×5 k-mesh, bands at 4 k-points): 9 s on 4 vCPUs (AMD EPYC).", "Our DFT code, r²SCAN DFPT Γ-point phonons, permittivity and Born charges with their ground state (12 atoms, 5×5×5 k-mesh, further k-points of its own for the field's response): 26 s on 16 vCPUs (AMD EPYC).", "Our DFT code, r²SCAN DFPT Γ-point phonons with their ground state (12 atoms, 8×8×8 k-mesh): 53 s on 16 vCPUs (AMD EPYC).", "pydefect, finite-size charge corrections, 21 runs: 2 to 4 s each on 4 vCPUs, summing to 57 s.", "Our DFT code, r²SCAN relaxation of a supercell's atoms, to compare its spins, 2 runs (96 atoms, 1 k-point): 67 s (2 steps) and 11 min (spin-polarised, 7 steps) on 4 vCPUs (Intel Xeon).", "Our DFT code, HSE06 single point of a supercell, to compare its spins, 2 runs (96 atoms, 1 k-point): 3.8 min and 11 min (spin-polarised) on 4 vCPUs (Intel Xeon).", "Its runs, timed or not, include those on the perfect crystal, and the semilocal search for the defect's structures."]}}